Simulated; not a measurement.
{"formula": "ZrOSe", "space_group": "P2_13", "property": "refractive index and optical absorption", "method": {"name": "r²SCAN by independent particles, moved to HSE06's gap, without excitons, local fields, phonons or spin–orbit coupling", "program": "dft", "known_error": "In our tests on 54 crystals with direct gaps over 1.2 eV, it missed the refractive index measured below the gap by 3% on average, while Abbe numbers were about a quarter too high, and absorption near the edge was often only half the measured."}, "notes": ["The onsets share the error of HSE06's gap. In our tests on 150 semiconductors to which it gave 1 to 4 eV, HSE06 missed the measured gap by 0.3 eV on average, and was up to about 1 eV too narrow in ionic ones.", "Coordinates of k are in the reciprocal axes of the conventional cell.", "The remaining notes are on the crystal's structure and ground state.", "The gap in r²SCAN is typically 20 to 30% too narrow, by our tests."], "caution": "Some of these results are doubtful; see the notes after them.", "values": {"refractive_index_at_long_wavelengths": 2.76, "electronic_permittivity": 7.6, "refractive_index_at_589_nm": 2.94, "abbe_number": 13, "onset_of_direct_absorption_at_1_per_μm_eV": 3.62, "onset_above_band_gap_eV": 0.67, "onset_of_direct_absorption_at_10_per_μm_eV": 3.72, "direct_absorption_at_589_nm_per_μm": 0, "efficiency_of_an_ideal_solar_cell_0.5_μm_thick_by_direct_absorption_percent": 0.6}, "structure": {"cell": {"a": 5.845}, "sites": [["Zr", "4a", 0.0779, 0.0779, 0.0779], ["O", "4a", 0.6504, 0.6504, 0.6504], ["Se", "4a", 0.3413, 0.3413, 0.3413]], "relaxed_in": "r²SCAN", "starting_structure": "a calculated one from the Materials Project"}, "ground_state": {"method": "r²SCAN", "program": "dft", "energy_above_hull_meV_per_atom": 34, "magnetic_order": "none"}, "notes_on_the_results": {"notes": ["Every transition is moved up by 0.64 eV, which makes the least direct gap 3.62 eV, as in HSE06. The band gap in HSE06 is 2.95 eV, and without phonons nothing is absorbed between the two.", "The transition across r²SCAN's least direct gap, at a point near k = (0.16, 0, 0.05), is weak: its Kane energy 2|p|²/m is 0.24 eV, as a mean over polarisations. The first transition at that point whose mean Kane energy is 1 eV or more lies 1.57 eV higher. But absorption is strong just above that gap, so the transition across the least direct gap doesn't describe the edge.", "Up to 11 eV, the mean ε₂, smoothed, has a peak of 14 at 5.0 eV.", "Sunlight (AM1.5G) offers 2.1 mA/cm² above the band gap of 2.95 eV, of which a film 500 nm thick on a mirror, with no reflection at its front, absorbs 0.3 by direct transitions. With only the radiative loss of a perfect absorber with that gap, a film's efficiency would be 0.6%. With so indirect a gap a real film also absorbs with a phonon's help, as silicon does, and could be far more efficient.", "Spin–orbit coupling, which is left out, narrows the least direct gap by 0.12 eV, and may move the onsets by as much.", "The remaining notes are on the crystal's structure and ground state.", "An estimate puts this formula's other structure higher. It rests on a stored DFT result in the DFT code's r²SCAN+rVV10, shifted by a fit to the scale of the DFT code's r²SCAN. Only the shift depends on a structure that a learned potential relaxed."]}, "run_times": {"this_property": ["HSE06 single point with band energies (12 atoms, 54 k-points, bands at 3 k-points): 42 s on 16 vCPUs (Intel Xeon).", "r²SCAN single point with independent-particle optics, 2 runs (12 atoms, 5×5×5 k-mesh): 12 s (1 k-point for the optics, 41 empty bands) and 2.4 min (61 empty bands) on 4 vCPUs (AMD EPYC).", "Together these used 22 vCPU-minutes."]}}